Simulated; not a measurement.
{"formula": "LaAg2SbSe4", "space_group": "Imma", "property": "band gap", "method": {"name": "HSE06, without phonons or spin–orbit coupling, but for the values that name the coupling", "program": "dft", "known_error": "In our tests on 80 compounds of Cu or Ag, HSE06 missed the measured gap by 0.35 eV on average, and was usually too narrow."}, "notes": ["HSE06's band edges were sought on its k-mesh, at points where the ground state's bands lie at or near their edges, and where its own levels pointed to a narrower gap. So a place that symmetry doesn't fix is usually taken from those bands, and is only rough.", "The change that spin–orbit coupling makes to the gap is from HSE06 made self-consistent with it.", "Coordinates of k are in the reciprocal axes of the conventional cell."], "structure": {"cell": {"a": 8.038, "b": 8.46, "c": 11.693}, "sites": [["Ag", "4a", 0, 0, 0], ["Ag", "4c", 0.25, 0.25, 0.25], ["La", "4b", 0, 0, 0.5], ["Sb", "4d", 0.25, 0.25, 0.75], ["Se", "8h", 0, 0.001, 0.7564], ["Se", "8i", 0.2398, 0.25, 0.9978]], "relaxed_in": "r²SCAN+rVV10", "starting_structure": "a calculated one from the Alexandria database"}, "values": {"band_gap_eV": 0.63, "gap_type": "indirect", "valence_top_at": "zone-boundary point k = (0, 0, 1)", "conduction_bottom_at": "near k = (0.47, 0, 0.46)", "least_direct_gap_eV": 1.36, "least_direct_gap_at": "near k = (0.47, 0, 0.46)", "band_gap_with_spin_orbit_eV": 0.61, "least_direct_gap_with_spin_orbit_eV": 1.26}, "ground_state": {"method": "r²SCAN+rVV10", "program": "dft", "energy_above_hull_meV_per_atom": 75, "band_gap_eV": 0.36, "band_gap_with_spin_orbit_eV": 0.33, "magnetic_order": "none"}, "run_times": {"this_property": ["HSE06 single point with band energies, 2 runs (16 atoms): 27 s (2×2×2 k-mesh, bands at 2 k-points) and 2.7 min (48 k-points, bands at 8 k-points) on 16 vCPUs (Intel Xeon).", "HSE06 single point (16 atoms, 48 k-points): 51 s on 16 vCPUs (Intel Xeon).", "HSE06+SOC single point with band energies (16 atoms, 2×2×2 k-mesh, bands at 2 k-points): 95 s on 32 vCPUs (Intel Xeon).", "Together these used 1.9 vCPU-hours."]}}